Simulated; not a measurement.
{"formula": "Li2NiP4O12", "space_group": "Cc", "property": "Bader charges", "method": {"name": "r²SCAN+U (U = 2.4 eV on Ni), with Bader's analysis of the density", "program": "our DFT code", "known_error": "In our tests on over 100 crystals, our DFT code's and VASP's mean charges of an element differed by 0.01 e in the median, and by about 0.3 e at most, in perchlorates, where our DFT code's match a calculation with all the electrons."}, "notes": ["Sites are numbered by element in the order of the structure's list, and are given only where an element's atoms differ by 0.05 e or more.", "A Bader charge is not an oxidation state: in a salt it's usually smaller, and in an alloy it also counts how the atoms share the space.", "Our own script averages the atoms' charges, and gives any maximum of the density on a bond between two like atoms of a non-metal or metalloid to those atoms.", "The remaining notes are on the crystal's structure and ground state.", "In our tests on oxides of divalent Mn or Ni, the gap in r²SCAN with a U was mostly too narrow, by up to 1.8 eV.", "r²SCAN+U can choose the wrong magnetic order, or give one to a crystal that really has none."], "caution": "The crystal's structure or ground state is in some doubt; see the notes after the results.", "values": {"mean_charges_e": {"Li": 0.92, "Ni": 1.45, "P": 3.88, "O": -1.57}, "charges_of_unlike_sites_e": {"O1": -1.61, "O2": -1.6, "O3": -1.6, "O4": -1.56, "O5": -1.54, "O6": -1.54, "O7": -1.61, "O8": -1.58, "O9": -1.56, "O10": -1.54, "O11": -1.55, "O12": -1.52}, "mean_basin_volumes_Å3": {"Li": 3.4, "Ni": 8.8, "P": 2.9, "O": 15.9}}, "structure": {"cell": {"a": 9.393, "b": 13.943, "c": 7.812, "beta": 108.12}, "sites": [["Li", "4a", 0, 0.1292, 0], ["Li", "4a", 0.0481, 0.2396, 0.7435], ["Ni", "4a", 0.3289, 0.128, 0.0042], ["P", "4a", 0.0076, 0.217, 0.3328], ["P", "4a", 0.2086, 0.0782, 0.5776], ["P", "4a", 0.216, 0.3096, 0.174], ["P", "4a", 0.4724, 0.0716, 0.442], ["O", "4a", 0.0865, 0.1159, 0.4017], ["O", "4a", 0.1307, 0.4053, 0.0867], ["O", "4a", 0.1446, 0.2845, 0.3276], ["O", "4a", 0.1759, 0.2305, 0.0344], ["O", "4a", 0.1912, 0.0289, 0.0714], ["O", "4a", 0.1935, 0.1322, 0.7365], ["O", "4a", 0.3608, 0.11, 0.5455], ["O", "4a", 0.3748, 0.3365, 0.2613], ["O", "4a", 0.4059, 0.3045, 0.6515], ["O", "4a", 0.4561, 0.2415, 0.9797], ["O", "4a", 0.4581, 0.1316, 0.2784], ["O", "4a", 0.4584, 0.0341, 0.9229]], "relaxed_in": "r²SCAN+U (U = 2.4 eV on Ni)", "starting_structure": "a calculated one from the Alexandria database"}, "ground_state": {"method": "r²SCAN+U", "program": "our DFT code", "energy_above_hull_meV_per_atom": 21, "magnetic_order": "ferromagnetic", "kind_of_order_is_decided_in_this_method": false}, "notes_on_the_results": {"notes": ["The basins leave out 10% of the cell, where the density is under 0.001 electrons per bohr³.", "The remaining notes are on the crystal's structure and ground state.", "The magnetic order is undecided, since the lowest states are too close to rank with confidence.", "The gap depends on the order: in r²SCAN+U and on the same k-points, another state, with opposed spins and no net moment, has a gap that is 0.06 eV wider."]}, "run_times": {"this_property": ["Our DFT code, r²SCAN+U single point with Bader charges (38 atoms, 96 k-points, spin-polarised): 4.7 min on 16 vCPUs (Intel Xeon)."]}}